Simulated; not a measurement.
{"formula": "CrMn2GeN", "space_group": "I4/mcm", "property": "magnetic moments under pressure", "method": {"name": "r²SCAN, from cells of slightly less and more volume with the shape and atoms relaxed, at 0 K", "program": "dft", "known_error": "In our tests of r²SCAN on three strongly magnetic metals, the net moment's fall with pressure was within 12% of the measured one in two of them, but three times too small in YFe₂, and in 29 crystals whose d ln m/d ln V was 1 or more, another meta-GGA found no magnetic order in half, and typically differed by a factor of two in the rest."}, "notes": ["r²SCAN can give V, Cr or Mn moments that are too large, or that the real metal lacks, and may then make it far too soft. In one test, on ten metals in which a third or more of the atoms were of those elements and had at least 1 μB, three bulk moduli were 24 to 43% below the measured ones, and the rest within 18%.", "The remaining notes are on the crystal's structure and ground state.", "r²SCAN can give a metal moments that are too large, or that the real one lacks, and can choose the wrong order.", "r²SCAN's large moments on Mn made several metals' volumes over 5% too large in our tests."], "caution": "The crystal's structure or ground state is in some doubt; see the notes after the results.", "structure": {"cell": {"a": 5.583, "c": 8.167}, "sites": [["Cr", "4a", 0, 0, 0.25], ["Mn", "8h", 0.2091, 0.7091, 0], ["Ge", "4b", 0, 0.5, 0.25], ["N", "4c", 0, 0, 0]], "relaxed_in": "r²SCAN", "starting_structure": "a calculated one, made by putting other elements into a structure from the Materials Project or the Crystallography Open Database and relaxing it with the learned potential PET-OMat"}, "values": {"log_moment_slope_with_log_volume": 0.94, "hydrostatic_bulk_modulus_GPa": 99.4}, "ground_state": {"method": "r²SCAN", "program": "dft", "energy_above_hull_meV_per_atom": 72, "magnetic_order": "antiferromagnetic"}, "notes_on_the_results": {"notes": ["With 2% less and more volume (steps of 0.02 in ln V), and the shape and atoms relaxed, in the same magnetic order, the pressure changes by +2.04 and −1.94 GPa, which is a bulk modulus of 99.4 GPa. Each 1% of volume changes a by 0.38% and c by 0.25%.", "The integral of the spin density's size, which is 2.20 μB per atom, changes by −1.93% when squeezed and by +1.82% when stretched, so d ln m/d ln V is 0.94.", "The remaining notes are on the crystal's structure and ground state.", "In its magnetic order, a distortion shifts atoms by up to 0.09 Å, which is averaged out in the structure that is given."]}, "run_times": {"this_property": ["r²SCAN relaxation in a fixed cell, 7 runs (20 atoms, 384 k-points, spin-polarised): from 34 s (1 step) to 89 s (5 steps) on 16 vCPUs (AMD EPYC), summing to 6.4 min."]}}